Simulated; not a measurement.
{"formula": "GdMoC2", "space_group": "Pnma", "property": "Mössbauer parameters", "of": {"nucleus": "155Gd"}, "method": {"name": "r²SCAN", "program": "dft", "known_error": "In our tests its isomer shifts missed 17 measured ones by 0.02 mm/s on average, of a range of 0.7."}, "notes": ["The parameters are for atoms at rest. Velocities are for the γ ray of 86.5 keV. The coupling is eQVzz, for the ground level's tabulated quadrupole moment Q of +1270 mb (Stone, IAEA, INDC(NDS)-0833, 2021).", "The isomer shift is against a source in SmPd₃, from the density at the nucleus by a straight line that is fitted to the measured shifts of 17 sites. Thirteen of those sites are in closely related silicides, and none is in an oxide. In our tests on three metals, Vzz was 0.4 to 1.6 times the measured one.", "Spin–orbit coupling is left out, which can move the gradients at and beside Gd. In our tests it moved some heavy elements' by next to nothing, and Bi's in Bi₂Se₃ by over half.", "The gradients are those of the magnetic state, whose order, uneven filling of the orbitals or slight distortion can give a site a gradient or an asymmetry that the structure's symmetry forbids.", "The remaining notes are on the crystal's structure and ground state.", "r²SCAN can choose the wrong magnetic order in a metal."], "caution": "The crystal's structure or ground state is in some doubt; see the notes after the results.", "structure": {"cell": {"a": 5.732, "b": 3.438, "c": 10.771}, "sites": [["Gd", "4c", 0.0861, 0.25, 0.1383], ["Mo", "4c", 0.4052, 0.25, 0.8904], ["C", "4c", 0.157, 0.25, 0.7519], ["C", "4c", 0.2161, 0.25, 0.4795]], "relaxed_in": "r²SCAN", "starting_structure": "a calculated one from the Materials Project"}, "values": {"sites": {"Gd": {"isomer_shift_mm_per_s": 0.48, "quadrupole_coupling_mm_per_s": -2.14, "Vzz_1e21_V_per_m2": -4.86, "asymmetry": 0.54, "Vzz_axis": "towards a neighbouring C"}}}, "ground_state": {"method": "r²SCAN", "program": "dft", "energy_above_hull_meV_per_atom": 31, "magnetic_order": "antiferromagnetic", "kind_of_order_is_decided_in_this_method": false}, "notes_on_the_results": {"notes": ["No hyperfine field is given, since in our tests at Eu and Gd its contact part was 3 to 8 times the whole measured field.", "The remaining notes are on the crystal's structure and ground state.", "The magnetic order is undecided, since the lowest states are too close to rank with confidence."]}, "run_times": {"this_property": ["r²SCAN single point with electric field gradients, 2 runs (16 atoms, spin-polarised): 66 s (448 k-points) and 1.8 min (832 k-points) on 16 vCPUs (AMD EPYC)."]}}